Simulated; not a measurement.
{"formula": "Tl2SrPuCl8", "space_group": "P2/m", "property": "magnetic ground state among collinear orders", "method": {"name": "r²SCAN+rVV10", "program": "dft", "known_error": "On compounds of Ce, Yb and the actinides in our tests, it told rightly whether a magnet has a net moment or is an antiferromagnet in 29 of 41, and gave moments to 30 of 43 that have no magnetic order."}, "notes": ["The moments are spins alone, and a site's is that within a sphere whose radius is about 0.4 of its atom's shortest bond.", "The values with spin–orbit coupling rest on a further run, with no atom moved and the spins started along c. All the others leave it out. A small change in an actinide's spin doesn't show that the coupling matters little.", "A partly filled 5f shell has several states in r²SCAN, and a calculation can end in one that is up to 0.1 eV per atom above the lowest, with another gap and another ranking of the magnetic orders.", "The moments on plutonium are the spins alone, without the orbital moment, which opposes the spin and is usually as large or larger. The real moments on plutonium, and their order, may be quite different, or they may vanish. With five 5f electrons plutonium's real moment is about 1 μB at most, and with six it is zero, so a larger spin here doesn't mean a larger real moment.", "r²SCAN puts the filled 5f levels of plutonium too high and the empty ones too low, so the real gap may be much wider than r²SCAN's, as it was by 1.5 to 2 eV in our tests of three dioxides."], "caution": "Some of these results are doubtful; see the notes after them.", "values": {"magnetic_order": "antiferromagnetic", "kind_of_order_is_decided_in_this_method": false, "net_moment_μB_per_formula_unit": 0.0, "site_moments_μB": {"Pu": [4.04, -4.04]}, "with_spin_orbit": {"sizes_of_spin_moments_μB": {"Pu": 3.83}}, "without_it_on_the_same_k_points": {"sizes_of_spin_moments_μB": {"Pu": 4.03}}, "list_of_orders": [{"order": "spins opposed in none of the Pu–Pu pairs at 4.78 Å, all at 7.44 Å and all at 9.71 Å", "energy_meV_per_magnetic_atom": -0.4}, {"order": "the ground state's order (spins opposed in all of the Pu–Pu pairs at 4.78 Å, all at 7.44 Å and all at 9.71 Å)", "energy_meV_per_magnetic_atom": -0.4}, {"order": "spins opposed in all of the Pu–Pu pairs at 4.78 Å, all at 7.44 Å and none at 9.71 Å", "energy_meV_per_magnetic_atom": -0.4}, {"order": "spins opposed in none of the Pu–Pu pairs at 4.78 Å, all at 7.44 Å and none at 9.71 Å", "energy_meV_per_magnetic_atom": -0.3}, {"order": "parallel spins", "energy_meV_per_magnetic_atom": 0}]}, "structure": {"cell": {"a": 7.434, "b": 9.711, "c": 4.773, "beta": 90.75}, "sites": [["Tl", "2i", 0, 0.2451, 0], ["Sr", "1g", 0.5, 0, 0.5], ["Pu", "1h", 0.5, 0.5, 0.5], ["Cl", "2m", 0.2628, 0, -0.0021], ["Cl", "2n", 0.2948, 0.5, -0.0038], ["Cl", "4o", 0.285, 0.2751, 0.5036]], "relaxed_in": "r²SCAN+rVV10", "starting_structure": "a calculated one from the Alexandria database"}, "ground_state": {"method": "r²SCAN+rVV10", "program": "dft", "energy_above_hull_meV_per_atom": 57}, "notes_on_the_results": {"notes": ["A run with spin–orbit coupling can settle in several states, so it was started both afresh and from the saved density of a run without the coupling. The start from the density gives the values with the coupling, since it ended 67 meV per Pu atom below the fresh start, which had a gap of 0.26 eV. These starts can't rule out a still lower state. Each run that read the density was on the DFT code, and its time includes a repeat of the run that saved it.", "By their coarse meshes of k-points, the list's energies can be several meV off.", "The lowest orders that were compared lie within 1 meV per magnetic atom of each other, so in this method the crystal would order only below about 10 K, if at all, unless other pairs of spins couple more strongly.", "The crystal's relaxation moved far from the starting structure.", "The magnetic order is undecided, since the lowest states are too close to rank with confidence. One of them has a net moment of 4.0 μB per formula unit, and the values are for another. Spins are opposed in all of the Pu–Pu pairs at 4.77 Å. The spins form alternating (1 1 −1) layers, 3.7 Å apart.", "This is the lowest state found from 12 collinear starts. The list's distances and energies, per Pu, are from rougher runs with fewer k-points, on the structure relaxed from parallel spins. With the two compared states relaxed and with the full k-points, this state lies 0.4 meV per Pu below parallel spins. The gap depends on the order: in r²SCAN+rVV10 and on the same k-points, another state, with a net moment of 4.0 μB per formula unit, has a gap that is 0.09 eV narrower. The list leaves out further states, from 0.0 up."]}}